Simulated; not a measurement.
{"formula": "Ca2RuGe2", "space_group": "C2/m", "property": "relaxed structure and formation energy", "method": {"name": "r²SCAN", "program": "dft", "known_error": "On alloys and other crystals with few anions or none in our tests, it missed measured formation enthalpies by 0.05 eV per atom and volumes by 1.5% on average. Its competing phases and elements may have used any of our builds. Put on one zero, their energies agreed within 0.13 meV per atom in nine of ten, but about one magnetic run in fifty ended in another state."}, "notes": ["A learned potential took the relaxation's first steps, and DFT finished it. No distortion of lower symmetry was looked for, except any that an order of spins or orbitals brings, so the crystal may be unstable against one.", "The hull is built from a list of measured and predicted phases of these elements, in the same method. Most of those were relaxed by a learned potential and then loosely by DFT, which in a few left the potential's cell as it was.", "In our tests the cohesive energies of 22 transition metals missed by 0.4 eV per atom on average, and a compound carries its elements' errors in proportion.", "The states at the Fermi level are averaged over about 0.1 eV.", "A label such as Ca1 counts that element's sites, in the structure's order.", "The formation energy is relative to fcc Ca, hcp Ru and diamond Ge.", "Our list of phases has no other structure of this formula, so none was compared."], "structure": {"cell": {"a": 10.951, "b": 4.363, "c": 10.472, "beta": 120.05}, "sites": [["Ca", "4i", 0.0076, 0, 0.1743], ["Ca", "4i", 0.1841, 0, 0.6043], ["Ru", "4i", 0.2754, 0, 0.1227], ["Ge", "4i", 0.3405, 0, 0.9309], ["Ge", "4i", 0.4979, 0, 0.3734]], "relaxed_in": "r²SCAN", "before_relaxation": {"source": "a calculated one from the Open Quantum Materials Database", "space_group": "C2/m", "cell": {"a": 10.96, "b": 4.38, "c": 10.517, "beta": 119.91}, "sites": [["Ca", "4i", 0.0067, 0, 0.1752], ["Ca", "4i", 0.1861, 0, 0.6062], ["Ru", "4i", 0.2758, 0, 0.124], ["Ge", "4i", 0.3443, 0, 0.9328], ["Ge", "4i", 0.4993, 0, 0.3742]]}}, "values": {"formation_energy_eV_per_atom": -0.626, "energy_above_hull_meV_per_atom": 36, "cohesive_energy_eV_per_atom": 4.27, "band_gap_eV": 0.0, "states_at_fermi_level_per_eV_per_atom": 0.54, "unenhanced_sommerfeld_coefficient_mJ_per_K2_per_mol_of_atoms": 1.27, "density_g_per_cm3": 5.01, "volume_Å3_per_atom": 21.66, "magnetic_order": "none", "dimensions_of_bonding": 3, "is_polar": false, "nearest_neighbours_Å": {"Ru–Ge": 2.44, "Ca–Ge": 2.96}, "neighbours": {"Ca1": "7 Ge at 3.06 to 3.40 Å, 4 Ru (1 at 3.10, 2 at 3.18 and 1 at 3.24 Å) and 3 Ca (1 at 3.57 and 2 at 3.70 Å)", "Ca2": "6 Ge at 2.96 to 3.37 Å, 2 Ru at 3.44 Å and 7 Ca at 3.49 to 3.91 Å", "Ru": "4 Ge (3 at 2.44 and 1 at 2.53 Å), 6 Ca at 3.10 to 3.44 Å and 2 Ru at 3.20 Å", "Ge1": "3 Ru at 2.44 Å, 6 Ca at 2.96 to 3.40 Å and 1 Ge at 3.04 Å", "Ge2": "1 Ru at 2.53 Å, 1 Ge at 2.63 Å (Ru–Ge–Ge 125°) and 7 Ca at 3.04 to 3.37 Å"}, "lowest_mixture_of_other_formulas": [{"formula": "CaRuGe", "space_group": "P4/nmm", "share_of_atoms": 0.6, "formation_energy_eV_per_atom": -0.6, "structure_is_from": "OQMD"}, {"formula": "CaGe", "space_group": "Cmcm", "share_of_atoms": 0.4, "formation_energy_eV_per_atom": -0.757, "structure_is_from": "the Materials Project"}], "energy_above_that_mixture_meV_per_atom": 36}, "notes_on_the_results": {"notes": ["The relaxed crystal is itself among the listed phases, one from OQMD.", "No lower state came from starting with parallel or opposed spins."]}, "run_times": {"relaxation_and_ground_state": ["The learned potential PET-MAD, first guess at the structure, which DFT may not use (10 atoms): 9 s on 4 vCPUs (Intel Xeon).", "r²SCAN single point, 2 runs (10 atoms): 16 s (160 k-points, light settings) and 23 s (48 k-points, spin-polarised) on 4 vCPUs (AMD EPYC).", "r²SCAN single point, 8 runs: from 9 s (10 atoms, 160 k-points, spin-polarised, light settings) to 47 s (20 atoms, 80 k-points, spin-polarised, light settings) on 16 vCPUs (AMD EPYC), summing to 2.5 min.", "r²SCAN relaxation (10 atoms, 200 k-points, 6 steps): 16 s on 16 vCPUs (AMD EPYC).", "r²SCAN single point with band energies (10 atoms, 225 k-points, bands at 276 k-points): 16 s on 16 vCPUs (AMD EPYC).", "Together these used 51 vCPU-minutes."]}}